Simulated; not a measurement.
{"formula": "Y2Pt3CuSi4", "space_group": "P-4m2", "property": "Bader charges", "method": {"name": "r²SCAN, with Bader's analysis of the density", "program": "our DFT code", "known_error": "In our tests on over 100 crystals, our DFT code's and VASP's mean charges of an element differed by 0.01 e in the median, and by about 0.3 e at most, in perchlorates, where our DFT code's match a calculation with all the electrons."}, "notes": ["Sites are numbered by element in the order of the structure's list, and are given only where an element's atoms differ by 0.05 e or more.", "A Bader charge is not an oxidation state: in a salt it's usually smaller, and in an alloy it also counts how the atoms share the space.", "Our own script averages the atoms' charges, and gives any maximum of the density on a bond between two like atoms of a non-metal or metalloid to those atoms.", "Electrons between the atoms, as in an electride, count as an atom's unless the density has a maximum there.", "The values leave out spin–orbit coupling."], "structure": {"cell": {"a": 4.124, "c": 9.919}, "sites": [["Y", "2g", 0, 0.5, 0.2466], ["Pt", "1a", 0, 0, 0], ["Pt", "2g", 0, 0.5, 0.626], ["Cu", "1b", 0.5, 0.5, 0], ["Si", "1c", 0.5, 0.5, 0.5], ["Si", "1d", 0, 0, 0.5], ["Si", "2g", 0, 0.5, 0.868]], "relaxed_in": "r²SCAN", "starting_structure": "a calculated one from the Alexandria database"}, "values": {"mean_charges_e": {"Y": 1.8, "Pt": -2.18, "Cu": -0.19, "Si": 0.78}, "charges_of_unlike_sites_e": {"Pt1": -1.69, "Pt2": -2.42, "Si1": 1.18, "Si2": 1.15, "Si3": 0.39}, "mean_basin_volumes_Å3": {"Y": 14.8, "Pt": 25.0, "Cu": 13.9, "Si": 12.5}}, "ground_state": {"method": "r²SCAN", "program": "our DFT code", "energy_above_hull_meV_per_atom": 0, "magnetic_order": "none"}, "run_times": {"this_property": ["Our DFT code, r²SCAN single point with Bader charges (10 atoms, 576 k-points): 50 s on 4 vCPUs (AMD EPYC)."]}}